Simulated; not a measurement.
{"formula": "CoCrN2", "space_group": "R3m", "property": "magnetocrystalline anisotropy and orbital moments", "method": {"name": "r²SCAN with spin–orbit coupling, in the projected form, by second variation, summed by tetrahedra", "program": "dft", "known_error": "On 20 ferromagnetic metals in our tests, given their measured structures and orders, it had the measured easy direction for 16 and the anisotropy constant within a factor of two for 10, but another order can reverse its sign. r²SCAN has no unique form for spins that can tilt. On 60 random magnets with small cells, in the DFT code but with smearing, older PAW data and coarser k-meshes, the spin–orbit part in its multicollinear form, which we trust less, differed from the projected form's by a median of 21%, and had the other sign for 6. In the projected form, second variation came within 10% of self-consistent runs for 56 of the 58 of those that had both."}, "notes": ["In the calculated order, spins are opposed in all of the Co–Cr pairs at 2.97 Å and in none of the Co–Co pairs at 3.10 Å. The real crystal's pattern can be another.", "The anisotropy is for 0 K, and includes the dipolar energy. We haven't tested the orbital moments against measurements.", "An element's sites are numbered as they come in the structure.", "The remaining notes are on the crystal's structure and ground state.", "r²SCAN can give a metal moments that are too large, or that the real one lacks, and can choose the wrong order.", "r²SCAN puts the magnetic metals Cr, Fe and Co too low in energy beside many of their compounds, so this crystal's energy above the hull may be too high."], "structure": {"cell": {"a": 3.104, "c": 14.787}, "sites": [["Co", "3a", 0, 0, 0], ["Cr", "3a", 0, 0, 0.4937], ["N", "3a", 0, 0, 0.3704], ["N", "3a", 0, 0, 0.8686]], "relaxed_in": "r²SCAN", "starting_structure": "a calculated one from the Alexandria database"}, "values": {"anisotropy_constant_MJ_per_m3": -1.07, "anisotropy_energy_meV_per_magnetic_atom": -0.14, "easy_plane_at_right_angles_to": "c", "direction_is_clear_of_the_k_point_error": true, "spin_magnetisation_T": 0.05, "orbital_moments_μB": {"spins along c": {"Co": 0.049, "Cr": -0.016, "N1": 0.007}, "spins along a": {"Co": 0.06, "Cr": -0.015, "N1": 0.003}}}, "ground_state": {"method": "r²SCAN", "program": "dft", "energy_above_hull_meV_per_atom": 125, "magnetic_order": "ferrimagnetic"}, "notes_on_the_results": {"notes": ["Spin–orbit coupling is added to the collinear state by second variation. In r²SCAN the spin moments within atomic spheres are Co 1.73, Cr −1.61, N1 0.12, N2 0.19 μB. The magnetic atoms are taken to be those of Co and Cr.", "The spins lie in the plane at right angles to c. Along c they cost 0.137 meV per magnetic atom more, so K = −1.07 MJ/m³, to within about 0.11 from the k-points and how they are summed.", "In meV per magnetic atom, the energy along a less that along c is made of −0.083 from spin–orbit coupling in second variation with smearing, −0.002 from removing the smearing and −0.052 from the dipolar fields between the atoms (without a sample's shape). Half the change in each element's spin–orbit energy is Co −0.011, Cr −0.068, N −0.004. That splits what two elements cause together equally between them, and would add up to the first part if second order were exact.", "Orbital moments are means over a site's atoms, projected on orthogonalised (Löwdin) atomic orbitals, in second variation, and positive where parallel to the atom's spin.", "The anisotropy field 2|K|/M would be 52.2 T, but no field, magnetic hardness or energy product is given as a value where μ₀M is under 0.2 T.", "The dipolar part is summed over the spin density of the run without spin–orbit coupling. It leaves out each atom's field on itself, taking an atom to be all the points that lie nearest to it.", "In its projected form, r²SCAN sees the spin density only along the direction that is being tested, so a tilt of the spins away from that direction has no exchange field.", "The finest k-mesh has 23,328 points. The directions' energies are summed on it by tetrahedra, which have no smearing but converge more slowly with the k-mesh. The density, the spin and orbital moments and the elements' shares have a Gaussian smearing of 0.1 eV. The PAW data and the cutoff, of 561 eV, are the defaults of the DFT code.", "The remaining notes are on the crystal's structure and ground state.", "Another structure of this formula, one from our own calculations in space group P-4m2, lies 39 meV per atom below the crystal."]}, "run_times": {"this_property": ["r²SCAN single point (4 atoms, 864 k-points, spin-polarised): 9 s on 4 vCPUs (Intel Xeon).", "NumPy and SciPy, dipolar sum over the spin density: 1 s on 4 vCPUs (Intel Xeon).", "r²SCAN single point with force-theorem magnetic anisotropy, continued from the converged state, 2 runs (4 atoms, 864 k-points, spin-polarised): 62 s (6,912-point k-mesh for the non-self-consistent bands) and 2.2 min (23,328-point k-mesh for the non-self-consistent bands) on 4 vCPUs (Intel Xeon).", "Together these used 13 vCPU-minutes."]}}